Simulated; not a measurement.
{"formula": "MoNi2Ir", "space_group": "I-4m2", "property": "optical response and colour of a metal", "method": {"name": "r²SCAN", "program": "dft", "known_error": "In our tests on 21 metals, its reflectance near 633 nm missed the measured one by 4 percentage points in the median, but by 19 to 28 in copper, TiN and AuAl₂, and in an earlier test by 38 in VN."}, "notes": ["The spectrum is that of independent particles, without local fields or spin–orbit coupling. The free electrons' damping isn't calculated, but taken as 0.1 eV. The transitions between bands are smeared by 0.1 eV, and their lifetimes, which would smooth peaks and dips, are left out.", "A reflectance is a flat surface's at normal incidence, and the colour is that of its mirror reflection in daylight. They and ε are means over polarisations. The film is free-standing and has that mean ε, and the sunlight is AM1.5G. The sphere is far smaller than the wavelength, and a value for a range is a mean over photon energy.", "The lowest plasmon is taken as the first energy at which ε₁ rises through zero with an ε₂ under 2, or under 5 if that zero is sharp."], "caution": "The crystal's structure or ground state is in some doubt; see the notes after the results.", "values": {"unscreened_plasma_energy_of_free_electrons_eV": 4.8, "least_unscreened_plasma_energy_over_polarisations_eV": 4.53, "polarisation_of_plasmon_and_onset": "none, as they are those of the mean ε", "lowest_plasmon_eV": null, "interband_onset_eV": null, "reflectance_percent": {"450 nm": 66, "550 nm": 63, "633 nm": 61, "650 nm": 62}, "permittivity_at_633_nm": {"ε1": 11, "ε2": 37}, "interband_ε2": {"0.5 eV": 50, "0.75 eV": 49, "1 eV": 50, "1.25 eV": 40, "1.5 eV": 42, "2 eV": 37, "3 eV": 35, "5 eV": 7.9}, "colour_CIELAB": {"L*": 83, "a*": 0, "b*": -3, "C*": 3}, "sunlight_absorbed_by_an_opaque_piece_percent": 36, "daylight_through_a_10_nm_film_percent": 9, "width_of_hyperbolic_range_eV": 0.0, "absorption_of_a_small_sphere_in_water_um2_per_um3": {"400 to 700 nm": 6.1, "700 to 1350 nm": 2.9}, "mean_interband_ε2_from_800_to_2500_nm": 46}, "structure": {"cell": {"a": 3.675, "c": 7.486}, "sites": [["Mo", "2a", 0, 0, 0], ["Ni", "2b", 0, 0, 0.5], ["Ni", "2c", 0, 0.5, 0.25], ["Ir", "2d", 0, 0.5, 0.75]], "relaxed_in": "r²SCAN", "starting_structure": "a calculated one from the Alexandria database"}, "ground_state": {"method": "r²SCAN", "program": "dft", "energy_above_hull_meV_per_atom": 15, "magnetic_order": "none"}, "notes_on_the_results": {"notes": ["The free electrons' plasma energy is 4.80 eV (4.9 across c and 4.5 along c). The mean ε₁ first rises through zero at 0.65 eV, but with an ε₂ of 57 that is too damped to count as a plasmon. The mean ε has no plasmon up to 24 eV.", "Up to 8 eV, the mean ε₂ of the transitions between bands has local peaks of 53 at 0.9 eV and 44 at 2.4 eV. It is already over 1 at 0.3 eV, the lowest energy that is looked at, so no onset is given.", "At 633 nm, depending on the polarisation, it reflects 64% across c and 57% along c, a contrast of 6 points by the unrounded values.", "The absorption of a small sphere of it in water has no strong, clear peak between 0.5 and 5 eV, but rises to 54 μm² per μm³ by 5 eV. The sphere's plasmon needs ε₁ near −3.5 and a small ε₂.", "From 2.37 eV to 2.80 eV, ε₁ is negative for one polarisation and positive for another. But to count as hyperbolic it has to be larger in size than ε₂ in both, and no such range is 0.05 eV wide. Within that stretch it comes nearest at 2.56 eV, where ε is −4.6 + 36i across c and 10 + 50i along c.", "The remaining notes are on the crystal's structure and ground state.", "The crystal lies 15 meV per atom above another structure of this formula, one from Alexandria in space group Pnma."]}, "run_times": {"this_property": ["r²SCAN single point with independent-particle optics (4 atoms, 1,152 k-points, 288-point k-mesh for the optics, 72 bands, k·p interpolation between the k-points): 29 s on 4 vCPUs (AMD EPYC)."]}}